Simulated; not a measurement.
{"formula": "ZrNCl", "space_group": "R-3m", "property": "pair of antisites", "of": {"defect": "Cl and N on each other's sites", "charge": 0}, "method": {"name": "r²SCAN+rVV10 supercell, relaxed in a fixed cell", "program": "our DFT code", "known_error": "It wasn't checked against measurement; in our tests larger cells changed it by up to 0.52 eV, and may change it by more where the two atoms aren't neighbours or leave their sites."}, "notes": ["Two nearby atoms of unlike elements, from among Cl and N, were exchanged in a supercell of 72 atoms that repeats every 10.8 Å, and all atoms were relaxed in the fixed cell.", "Only the neutral defect was calculated, though in a crystal with a gap a charged one may cost less.", "The remaining notes are on the crystal's structure and ground state.", "The gap in r²SCAN+rVV10 is typically 20 to 30% too narrow, by our tests."], "caution": "Some of these results are doubtful; see the notes after them.", "structure": {"cell": {"a": 3.605, "c": 27.67}, "sites": [["Zr", "6c", 0, 0, 0.1193], ["N", "6c", 0, 0, 0.1976], ["Cl", "6c", 0, 0, 0.3876]], "relaxed_in": "r²SCAN+rVV10", "starting_structure": "a measured one from the Crystallography Open Database"}, "values": {"energy_to_exchange_two_nearby_atoms_eV": 5.57}, "ground_state": {"method": "r²SCAN+rVV10", "program": "our DFT code", "energy_above_hull_meV_per_atom": 0, "magnetic_order": "none"}, "repeats": [{"of": "a swap", "report": ["Swap, by VASP in r²SCAN+rVV10, with the atoms where our DFT code left them: 5.57 eV.", "It ran on the relaxation's k-points, where it gave 5.57 eV, and takes the first calculation's correction for finer ones. Its own bands weren't checked for crowding by electrons or holes.", "The repeat keeps the first calculation's atoms and supercell, so it doesn't show whether a lower form was missed, or test the supercell's size."]}], "notes_on_the_results": {"notes": ["The pair is Cl–N (3.07 Å), whose exchange takes 5.57 eV.", "The mean distance to the atoms that were nearest to each site goes from 2.91 to 2.39 Å with N on Cl's site (3 Zr, 2 N and 1 Cl, which end at 2.09 to 2.69 Å) and from 2.14 to 2.46 Å with Cl on N's site (4 Zr, which end at 2.36 to 2.51 Å). Those atoms are each site's nearest before the swap, and needn't be so afterwards. The distances that shorten by 0.4 Å or more, to under 3.6 Å, are 3 N–Zr from 2.75 to 2.10 Å and 1 Cl–N from 3.07 to 2.65 Å. One N atom moves by 0.9 Å.", "The crystal's gap in r²SCAN+rVV10 is 2.04 eV, and the swap leaves no level deep in it, and no free electrons or holes.", "A learned potential (PET-OMat) gave DFT its first guess, and found no other low minimum by pushing the atoms around this pair, leaving aside any in which it goes back. The relaxation kept any symmetry that the pair has, which may be all that stops its atoms from going back.", "The remaining notes are on the crystal's structure and ground state.", "Learned potentials relaxed some other structures of this formula and put them higher, and DFT didn't calculate them, so one may still be lower."]}, "run_times": {"this_property": ["The learned potential PET-OMat, relaxations of a supercell with an antisite pair (72 atoms, 1 defect position): 31 s on 16 vCPUs (Intel Xeon).", "Our DFT code, r²SCAN+rVV10 relaxation in a fixed cell, 2 runs (72 atoms, 8 k-points, 5 steps): 33 to 40 s each on 16 vCPUs (Intel Xeon).", "Our DFT code, r²SCAN+rVV10 single point, 3 runs (72 atoms): from 56 s (3×3×3 k-mesh) to 69 s (8 k-points, spin-polarised) on 16 vCPUs (Intel Xeon), summing to 3.2 min.", "Our DFT code, r²SCAN+rVV10 single point, 2 runs (6 atoms): 13 s (96 k-points) and 19 s (324 k-points) on 4 vCPUs (Intel Xeon).", "Together these used 81 vCPU-minutes.", "Its runs, timed or not, include those on the perfect crystal."]}}